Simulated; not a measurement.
{"formula": "Fr4KLiGa2F12", "space_group": "R-3m", "property": "spin–orbit splittings at the band edges", "method": {"name": "r²SCAN with spin–orbit coupling", "program": "dft", "known_error": "In our tests on 11 semiconductors with no atom heavier than tellurium, r²SCAN's split-off energies were typically 5% under the measured ones (in Carrier and Wei, arXiv:cond-mat/0403409), while its gaps are usually too narrow, and its spin splittings have had only one test against measurement (Sakano et al., arXiv:1205.3005)."}, "notes": ["The bands, and so the gap, were made self-consistent with spin–orbit coupling, with no atom moved.", "The crystal has an inversion, which with time reversal keeps every level twofold, so no band's spins are split.", "Coordinates of k are in the reciprocal axes of the conventional cell.", "The remaining notes are on the crystal's structure and ground state.", "Nearly all the compounds of Fr from which the hull is built are copies of like elements' compounds, so a missing competing phase is likelier than usual.", "The gap of a halide in r²SCAN is typically 25 to 35% too narrow, by our tests.", "With spin–orbit coupling a gap in r²SCAN is usually too narrow, so it needn't be nearer the real one than the gap without."], "structure": {"cell": {"a": 6.424, "c": 30.689}, "sites": [["Fr", "6c", 0, 0, 0.133], ["Fr", "6c", 0, 0, 0.2863], ["K", "3a", 0, 0, 0], ["Li", "3b", 0, 0, 0.5], ["Ga", "6c", 0, 0, 0.4156], ["F", "18h", 0.1342, 0.8658, 0.4553], ["F", "18h", 0.1411, 0.8589, 0.6183]], "relaxed_in": "r²SCAN", "starting_structure": "a guess, made by putting other elements into another crystal's structure, with its cell estimated from like compounds, by learned potentials and a fit to DFT's volumes"}, "values": {"r²SCAN_gap_without_the_coupling_eV": 6.9, "r²SCAN_gap_with_the_coupling_eV": 6.7, "valence_top_at": "zone-boundary point k = (0, 0, 1.5)", "conduction_bottom_at": "Γ", "valence_spin_splitting_meV": 0, "valence_spin_splitting_coefficient_α_eV_Å": 0, "conduction_spin_splitting_meV": 0, "conduction_spin_splitting_coefficient_α_eV_Å": 0}, "ground_state": {"method": "r²SCAN", "program": "dft", "energy_above_hull_meV_per_atom": 0, "magnetic_order": "none"}, "notes_on_the_results": {"notes": ["Without the coupling, neither edge is a threefold level that lies clear of the other bands, so no split-off energy is given."]}, "run_times": {"this_property": ["r²SCAN+SOC single point with band energies (20 atoms, 36 k-points, with a search for the band edges over many further k-points): 3.8 min on 16 vCPUs (Intel Xeon)."]}}